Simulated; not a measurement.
{"formula": "SrDy2Al2O7", "space_group": "I4/mmm", "property": "band gap", "method": {"name": "HSE06, without phonons or spin–orbit coupling", "program": "our DFT code"}, "notes": ["Real 4f levels can lie within the gap, and absorb light below it.", "Coordinates of k are in the reciprocal axes of the conventional cell.", "The remaining notes are on the crystal's structure and ground state.", "Dy is calculated as trivalent, with its 4f electrons held in the core, so their moment and levels are left out. Its PAW file is pslibrary's, regenerated with an added f projector that was set by agreement with VASP."], "values": {"band_gap_eV": 5.52, "gap_type": "indirect", "valence_top_at": "zone-boundary point k = (0.5, 0.5, 0)", "conduction_bottom_at": "zone-boundary point k = (0, 0, 1)", "least_direct_gap_eV": 5.96, "least_direct_gap_at": "zone-boundary point k = (0, 0, 1)"}, "structure": {"cell": {"a": 3.689, "c": 19.473}, "sites": [["Sr", "2a", 0, 0, 0], ["Dy", "4e", 0, 0, 0.1816], ["Al", "4e", 0, 0, 0.4036], ["O", "2b", 0, 0, 0.5], ["O", "4e", 0, 0, 0.2952], ["O", "8g", 0, 0.5, 0.1059]], "relaxed_in": "r²SCAN", "starting_structure": "a calculated one from the Open Quantum Materials Database"}, "ground_state": {"method": "r²SCAN", "program": "our DFT code", "energy_above_hull_meV_per_atom": 0, "band_gap_eV": 4.54, "magnetic_order_without_4f_moments": "none"}, "notes_on_the_results": {"on_the_method": {"known_error": "In our tests on crystals other than halides to which it gave 4 to 6 eV, HSE06 missed 14 measured band gaps by 0.4 eV on average, nearly always too narrow, and 28 edges of absorption by as much, either way."}}, "run_times": {"this_property": ["Our DFT code, HSE06 single point with band energies (12 atoms, 49 k-points, bands at 4 k-points): 47 s on 16 vCPUs (AMD EPYC)."]}}